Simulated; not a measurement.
{"formula": "InGaCrF6", "space_group": "C2", "property": "dielectric response", "method": {"name": "r²SCAN+U (U = 1 eV on Cr) finite displacements for the vibrations and the Born charges, by forces and Berry phases, and HSE06 perturbation theory for the electronic permittivity, at 0 K, in its magnetic order", "program": "dft", "known_error": "In our tests of this method on magnetic insulators in which HSE06 gave a value, most of them with a U, the electronic permittivity was typically 5% from the measured one (12 crystals, whose mean errors reached 10%), and the static one typically 7% (15, many measured at room temperature, whose mean errors reached 21%)."}, "notes": ["Perturbation theory here doesn't take r²SCAN with spin, so the electronic permittivity is HSE06's, on the same structure.", "The indices and the reflectance, at normal incidence, hold well below the gap and above the vibrations, and the polarisability is by Clausius and Mossotti's relation. A single permittivity is a mean over directions, and the single index and the reflectance follow from the mean electronic permittivity. The principal indices are listed lowest first, and the birefringence is their spread.", "Tensors have x along a and y in the plane of a and b, and a Born tensor is that of the atom at its site's listed position, with a row for each direction of the field. An element's sites are numbered in the structure's order.", "The listed frequencies are harmonic, at Γ and transverse, with each degenerate set given once. Stability away from Γ wasn't calculated.", "The static permittivity is for a cell that keeps its shape, so it leaves out any part from a piezoelectric strain.", "The remaining notes are on the crystal's structure and ground state.", "In our tests on five chlorides and bromides, the gap in r²SCAN with a U was up to 1.5 eV too narrow. We have tested no fluoride, whose gap may be several eV too narrow.", "r²SCAN+U can choose the wrong magnetic order, or give one to a crystal that really has none."], "caution": "The crystal's structure or ground state is in some doubt; see the notes after the results.", "values": {"static_permittivity": 10.5, "electronic_permittivity": 2.46, "ionic_permittivity": 8.01, "refractive_index": 1.57, "principal_refractive_indices": [1.561, 1.57, 1.574], "birefringence": 0.013, "reflectance_below_the_gap": 0.049, "electronic_polarisability_Å3_per_formula_unit": 11.7, "static_permittivity_tensor": [[8.95, 0, -1.99], [0, 7.56, 0], [-1.99, 0, 14.9]], "electronic_permittivity_tensor": [[2.45, 0, -0.01], [0, 2.48, 0], [-0.01, 0, 2.46]], "born_charges_e": [{"site": "In", "mean": 1.74, "tensor": [[1.36, 0, -0.08], [0, 1.56, 0], [-0.08, 0, 2.31]]}, {"site": "Ga", "mean": 3.13, "tensor": [[3.26, 0, -0.03], [0, 3.29, 0], [0.07, 0, 2.83]]}, {"site": "Cr", "mean": 2.19, "tensor": [[2.32, 0, 0.17], [0, 2.5, 0], [0.08, 0, 1.76]]}, {"site": "F1", "mean": -1.15, "tensor": [[-1.02, -0.07, -0.47], [0, -1.33, 0.01], [-0.47, 0.05, -1.09]]}, {"site": "F2", "mean": -1.22, "tensor": [[-1.08, -0.03, 0.22], [0, -1.27, 0.59], [0.19, 0.59, -1.32]]}, {"site": "F3", "mean": -1.16, "tensor": [[-1.38, -0.18, 0.21], [-0.11, -1.07, -0.39], [0.25, -0.33, -1.04]]}], "infrared_active_frequencies_cm-1": [56, 63, 63, 88, 117, 126, 139, 171, 187, 209, 235, 254, 266, 275, 317, 328, 340, 410, 425, 438, 439, 474, 482, 519], "permittivity_that_each_adds": [1.45, 2.94, 1.02, 0.08, 0.32, 0.02, 0.41, 0.0, 0.09, 0.21, 0.16, 0.16, 0.0, 0.21, 0.04, 0.0, 0.02, 0.22, 0.15, 0.13, 0.26, 0.0, 0.07, 0.03], "other_optical_frequencies_cm-1": [], "highest_polar_longitudinal_frequency_cm-1": 550}, "structure": {"cell": {"a": 5.627, "b": 9.039, "c": 5.871, "beta": 91.45}, "sites": [["In", "2a", 0, 0, 0], ["Ga", "2b", 0, 0.3231, 0.5], ["Cr", "2b", 0, 0.6612, 0.5], ["F", "4c", 0.1215, 0.4872, 0.679], ["F", "4c", 0.1396, 0.1883, 0.7028], ["F", "4c", 0.2057, 0.8135, 0.6584]], "relaxed_in": "r²SCAN+U (U = 1 eV on Cr)", "starting_structure": "a calculated one from the Alexandria database"}, "ground_state": {"method": "r²SCAN+U", "program": "dft", "energy_above_hull_meV_per_atom": 84, "magnetic_order": "ferromagnetic", "kind_of_order_is_decided_in_this_method": false}, "notes_on_the_results": {"notes": ["Of the 8.01 that the ions add to the mean permittivity, 2.94 comes from the vibration at 63 cm⁻¹ (kinetic energy 65% In and 25% F), 1.45 from that at 56 cm⁻¹ (67% In and 18% F) and 1.02 from that at 63 cm⁻¹ (66% In and 19% F). The polar vibrations' mean frequency, weighted by what each adds and taken over inverse squares, is 72 cm⁻¹.", "The lowest optical vibration's kinetic energy is 67% In and 18% F, and the highest one's 94% F.", "For comparison, the crystal was relaxed again and calculated wholly in PBEsol, with a U of 2.8 eV on Cr. Its volume there is 0.6% smaller. Its gap on the k-mesh is then 2.38 eV. That gives a mean electronic permittivity of 2.73 and a static one of 9.94, with the lowest vibration at 58 cm⁻¹. That relaxation, and any run in PBEsol with phonons or Berry phases, count in this record's times, but not in its values.", "The remaining notes are on the crystal's structure and ground state.", "The magnetic order is undecided, since the lowest states are too close to rank with confidence.", "The gap depends on the order: in r²SCAN+U and on the same k-points, another state, with opposed spins and no net moment, has a gap that is 0.11 eV wider."]}, "run_times": {"this_property": ["r²SCAN+U finite-difference Γ-point phonons with their ground state (9 atoms, 90 k-points, spin-polarised): 2.4 min on 16 vCPUs (Intel Xeon).", "r²SCAN+U single point with Berry-phase polarisation, 7 runs (9 atoms, 180 k-points, spin-polarised): 18 to 51 s each on 4 vCPUs, summing to 3.3 min.", "r²SCAN+U single point with Berry-phase polarisation, 24 runs (9 atoms, 180 k-points, spin-polarised): 10 to 31 s each on 16 vCPUs, summing to 7.2 min.", "HSE06 single point (9 atoms, 32 k-points, spin-polarised): 59 s on 16 vCPUs (Intel Xeon).", "HSE06 DFPT permittivity and Born charges with their ground state (9 atoms, 32 k-points, further k-points of its own for the field's response, spin-polarised): 2.3 min on 16 vCPUs (AMD EPYC).", "PBEsol+U single point, 4 runs (9 atoms, spin-polarised): from 7 s (32 k-points, light settings) to 13 s (60 k-points) on 4 vCPUs, summing to 37 s.", "PBEsol+U search for the lowest filling of the orbitals, 2 runs (9 atoms, 3×3×3 k-mesh, spin-polarised, light settings): 6 to 10 s each on 4 vCPUs.", "PBEsol+U relaxation (9 atoms, 60 k-points, spin-polarised, 8 steps): 37 s on 4 vCPUs (Intel Xeon).", "PBEsol+U relaxation (9 atoms, 256 k-points, spin-polarised, 2 steps): 13 s on 16 vCPUs (AMD EPYC).", "PBEsol+U single point with band energies (9 atoms, 256 k-points, bands at 137 k-points, spin-polarised): 19 s on 16 vCPUs (AMD EPYC).", "PBEsol+U single point with band energies (9 atoms, 256 k-points, bands at 43 k-points, spin-polarised): 34 s on 4 vCPUs (AMD EPYC).", "PBEsol+U DFPT Γ-point phonons, permittivity and Born charges with their ground state (9 atoms, 5×5×5 k-mesh, further k-points of its own for the field's response, spin-polarised): 78 s on 16 vCPUs (Intel Xeon).", "Together these used 4.3 vCPU-hours."]}}